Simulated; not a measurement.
{"series": "Core levels after adsorption of fluorinating gases on bare anatase TiO₂(101)", "what_changes": "the gas", "about": "These values are gathered from the members' own records, and the series may have further members that aren't given here. A pair of members is compared in the methods that have both. The methods disagree on it if two put it in opposite orders, each by more than any stated margin, and it's otherwise too close to tell if one is within that margin. Signs are counted likewise. A percentage is null where the mean size is within the margin. Agreement between methods doesn't show that they're right.", "quantities": [{"quantity": "F 1s binding energy from the clean face's vacuum level, in eV", "methods_and_checks": ["Plane-wave PAW DFT in VASP 6.6.1, as the difference of total energies with and without a core hole, corrected on a surface for the hole's periodic images. Each functional takes the same structure, which r²SCAN+rVV10 in our DFT code relaxed, mostly from a learned potential's proposal. Each element's binding energies are tied to one measured line, so the functionals' agreement on their size shows little, and it's their changes between members that test them. The runs have a frozen core, and on our test molecules r²SCAN's 2p shifts of Al, Si, P and S were on average 6 to 7% larger than all-electron PySCF's, by up to 0.6 eV, and some metals' were off by as large a share or more. A small shift whose initial- and final-state parts nearly cancel can be off by a larger one. A member with unlike atoms of an element gives the sort that its note names. Unless the quantity names an element, that atom can be of another element from one member to the next, as the one that binds comes first. Outside metals each face has its own zero, its vacuum level, so a change of binding energy between faces includes that of their potentials, and spectra wouldn't show it as it stands. Members can differ in their site and coverage, and their own records have the known errors."], "members": [{"member": "HF", "note": "1s of F in HF, bonded to H, and to Ti of the surface; its sort is unchecked against measurements", "r²SCAN": 692.54, "HSE06": 692.57, "PBEsol": 692.36}, {"member": "NF3", "note": "1s of F in NF3, bonded to N; its own record has a doubt; its sort is unchecked against measurements. Its energy was slow to settle, probably as electrons drifted into a level that the hole pulls down, so every functional's value may include some or all of that transfer.", "HSE06": 694.16, "PBEsol": 693.84}, {"member": "ClF3", "note": "1s of F in ClF3, bonded to Cl, and to Ti of the surface; its own record has a doubt; its sort is unchecked against measurements. Its energy was slow to settle, probably as electrons drifted into a level that the hole pulls down, so every functional's value may include some or all of that transfer.", "r²SCAN": 690.52, "HSE06": 690.55, "PBEsol": 690.48}, {"member": "XeF2", "note": "1s of F in XeF2, bonded to Xe, and to Ti of the surface; its own record has a doubt; its sort is unchecked against measurements. Its energy was slow to settle, probably as electrons drifted into a level that the hole pulls down, so every functional's value may include some or all of that transfer.", "HSE06": 691.03, "PBEsol": 691.04}]}, {"quantity": "shift of the named atom's line from the free molecule's, in eV", "methods_and_checks": ["Plane-wave PAW DFT in VASP 6.6.1, as the difference of total energies with and without a core hole, corrected on a surface for the hole's periodic images. Each functional takes the same structure, which r²SCAN+rVV10 in our DFT code relaxed, mostly from a learned potential's proposal. Each element's binding energies are tied to one measured line, so the functionals' agreement on their size shows little, and it's their changes between members that test them. The runs have a frozen core, and on our test molecules r²SCAN's 2p shifts of Al, Si, P and S were on average 6 to 7% larger than all-electron PySCF's, by up to 0.6 eV, and some metals' were off by as large a share or more. A small shift whose initial- and final-state parts nearly cancel can be off by a larger one. A member with unlike atoms of an element gives the sort that its note names. Unless the quantity names an element, that atom can be of another element from one member to the next, as the one that binds comes first. Outside metals each face has its own zero, its vacuum level, so a change of binding energy between faces includes that of their potentials, and spectra wouldn't show it as it stands. Members can differ in their site and coverage, and their own records have the known errors."], "members": [{"member": "HF", "note": "1s of F in HF, bonded to H, and to Ti of the surface; counted from free HF's F bonded to H; its sort is unchecked against measurements", "r²SCAN": -1.77, "HSE06": -1.74, "PBEsol": -1.95}, {"member": "NF3", "note": "1s of N in NF3, bonded to 3 F, and to Ti of the surface; counted from free NF3's N bonded to 3 F; its own record has a doubt; its sort is unchecked against measurements. Its energy was slow to settle, probably as electrons drifted into a level that the hole pulls down, so every functional's value may include some or all of that transfer.", "HSE06": -0.79, "PBEsol": -1.1}, {"member": "ClF3", "note": "2p3/2 of Cl in ClF3, bonded to 3 F, and to O of the surface; counted from free ClF3's Cl bonded to 3 F; its own record has a doubt; its sort is unchecked against measurements. Its energy was slow to settle, probably as electrons drifted into a level that the hole pulls down, so every functional's value may include some or all of that transfer.", "r²SCAN": -3.31, "HSE06": -2.86, "PBEsol": -3.34}, {"member": "XeF2", "note": "1s of F in XeF2, bonded to Xe, and to Ti of the surface; counted from free XeF2's F bonded to Xe; its own record has a doubt; its sort is unchecked against measurements. Its energy was slow to settle, probably as electrons drifted into a level that the hole pulls down, so every functional's value may include some or all of that transfer.", "HSE06": -0.19, "PBEsol": -0.42}]}, {"quantity": "shift from the substrate's own line, of a surface atom that the species has changed, in eV", "methods_and_checks": ["Plane-wave PAW DFT in VASP 6.6.1, as the difference of total energies with and without a core hole, corrected on a surface for the hole's periodic images. Each functional takes the same structure, which r²SCAN+rVV10 in our DFT code relaxed, mostly from a learned potential's proposal. Each element's binding energies are tied to one measured line, so the functionals' agreement on their size shows little, and it's their changes between members that test them. The runs have a frozen core, and on our test molecules r²SCAN's 2p shifts of Al, Si, P and S were on average 6 to 7% larger than all-electron PySCF's, by up to 0.6 eV, and some metals' were off by as large a share or more. A small shift whose initial- and final-state parts nearly cancel can be off by a larger one. A member with unlike atoms of an element gives the sort that its note names. Unless the quantity names an element, that atom can be of another element from one member to the next, as the one that binds comes first. Outside metals each face has its own zero, its vacuum level, so a change of binding energy between faces includes that of their potentials, and spectra wouldn't show it as it stands. Members can differ in their site and coverage, and their own records have the known errors."], "members": [{"member": "HF", "note": "2p3/2 of surface Ti bonded to 5 O, and to F of the species; its sort is unchecked against measurements", "r²SCAN": 0.03, "HSE06": -0.01, "PBEsol": 0.04}, {"member": "NF3", "note": "2p3/2 of surface Ti bonded to 5 O, and to N of the species; its sort is unchecked against measurements", "r²SCAN": -0.08, "HSE06": -0.13, "PBEsol": -0.07}, {"member": "ClF3", "note": "1s of surface O bonded to 3 Ti, and to Cl of the species; its sort is unchecked against measurements", "r²SCAN": 0.89, "HSE06": 0.89, "PBEsol": 0.9}, {"member": "XeF2", "note": "2p3/2 of surface Ti bonded to 5 O, and to F of the species; its sort is unchecked against measurements", "r²SCAN": 0.07, "HSE06": 0.03, "PBEsol": 0.07}], "agreement": {"margin": 0.1, "all methods": {"on_each_member's_sign": {"agree": 1, "disagree": 0, "too_close_to_tell": 3}, "on_each_pair's_order": {"agree": 5, "disagree": 0, "too_close_to_tell": 1}}, "HSE06 against r²SCAN": {"on_each_member's_sign": {"agree": 1, "disagree": 0, "too_close_to_tell": 3}, "on_each_pair's_order": {"agree": 5, "disagree": 0, "too_close_to_tell": 1}, "mean_difference": -0.0325, "mean_absolute_difference_as_percent_of_the_mean_size": 12.1, "mean_absolute_difference_in_changes_between_members_as_percent_of_their_mean_size": 5.1}, "PBEsol against r²SCAN": {"on_each_member's_sign": {"agree": 1, "disagree": 0, "too_close_to_tell": 3}, "on_each_pair's_order": {"agree": 5, "disagree": 0, "too_close_to_tell": 1}, "mean_difference": 0.0075, "mean_absolute_difference_as_percent_of_the_mean_size": 2.8, "mean_absolute_difference_in_changes_between_members_as_percent_of_their_mean_size": 1.0}}}]}